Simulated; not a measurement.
{"material": "amorphous SiO₂/largely crystalline HfO₂ with an oxide layer of 75% V and 25% W", "family": "dipole layers between amorphous silica and largely crystalline hafnia", "design": {"dopant": "W", "codopant": "V", "share": 75}, "added_cations_1e14_per_cm2": {"V": 5.44, "W": 1.81}, "method": "Learned potentials made this structure. NEP89 quenched the two films, and PET-MAD relaxed them, and then, with every mass set to 25 u, melted the middle of the stack at 5000 K, held it at 3200 K for 4.5 ps, cooled it to 1400 K in 9 ps and then to 100 K, and relaxed it. r²SCAN at 500 eV (PAW, Γ point, dipole correction) then relaxed it for up to 12 steps, towards 0.12 eV/Å. Atoms tagged 0 stayed where the potentials put them, and those tagged 2 moved as one body. The undoped stacks' and crystalline oxides' values were calculated beforehand in the DFT code, with the same PAW files. A threshold shift is the vacuum step of a blank, which is the same stack with a layer of HfO₂, less this stack's.", "check_against_measurements": "This method missed its check: for six elements, differences between mean shifts were 0.32 V off, where 0.25 was allowed and predicting no change gives 0.44. That supports a large change's direction, and not its size. The other quantities are unchecked. No measured shift was compared for V. No measured shift was compared for W.", "limits": "There is no silicon channel, gate metal or fixed charge, and the layer was put at the interface by hand. The potentials have no explicit long-range electrostatics. PET-MAD's energies favour large dipoles more than r²SCAN's do, so it probably exaggerates differences between layers. The slab's free faces can set its gap. The melt's height is fixed by an assumed volume for each oxide, which the added thickness mostly repeats.", "note": "This is one small glass. Its step scatters from glass to glass by 0.6 to 1.2 V, depending on the layer, so only the mean of many is a prediction. A state's shares are as the DFT code divides it among the atoms, and another division would give other shares.", "zero_of_the_shifts": "The blank only adds HfO₂ to HfO₂, which should shift nothing, yet its vacuum step lies 0.26 ± 0.05 V from that of the stack with no layer, for an unknown cause. So the zero of these shifts is unsure by about that much, and those from the blank were mostly more negative than the measured ones. This layer's mean shift is negative from the blank and positive from the stack with no layer, so the calculation doesn't show which way it moves a threshold.", "threshold_shift_of_all_cells_V": {"mean": -0.19, "standard_error": 0.072, "cells": 119, "mean_from_the_stack_with_no_layer": 0.081}, "r2SCAN": {"vacuum_step_hafnia_less_silica_eV": -1.183, "slab_gap_eV": 1.333, "highest_filled_state_shares": {"O": 0.95, "Si": 0.03, "Hf": 0.02, "V": 0.0, "W": 0.0}, "lowest_empty_state_shares": {"O": 0.26, "Si": 0.0, "Hf": 0.02, "V": 0.71, "W": 0.0}, "threshold_shift_V": -0.156, "largest_force_left_eV_per_angstrom": 0.224, "dopants": {"V": {"effective_coordination_number": 3.73, "oxygen_bond_angstrom": 1.715, "share_of_its_oxygens_on_Si": 0.12, "share_of_its_oxygens_on_Hf": 0.75}, "W": {"effective_coordination_number": 4.52, "oxygen_bond_angstrom": 1.826, "share_of_its_oxygens_on_Si": 0.1, "share_of_its_oxygens_on_Hf": 0.7}}, "Si_O_Si_bridges": 42, "oxygens_on_one_Si": 12, "O_O_bonds": 0}, "structure_from_the_learned_potentials": {"cell_angstrom": [10.5, 10.5, 31.0], "elements": "O Si O O O O Si O O O Si O O O Si O O Si O Si O Si O O O Si O Si Si O Si Si O O O O Si O O O O O Si O O O O O Si Si Si Si O O O O O O O O Si O O Si Si Si O O Si O Si O Hf O O O Hf Hf Hf O O O Hf Hf O O O Hf Hf O O Hf O O O O Hf O O Hf Hf Hf O O O O O O Hf O Hf O O O O O Hf O Hf Hf O Hf O Hf O O O O O O Hf O Hf O O O O O Hf Hf O O O O O O O V O O O W O O O V O O O V O V V O O V O W O O O O O", "tags": "10101111011001011011101010001011110111000010000100101010010000010110110022222221112212211212111112211222112221112121212121212121221122121211121111111111111111111111111111111", "positions_angstrom": [[8.942, 9.5, 18.507], [9.276, 6.598, 9.148], [4.958, 1.154, 13.361], [2.996, 5.014, 5.431], [7.251, 2.708, 11.326], [7.383, 8.262, 11.84], [8.432, 5.143, 14.378], [9.806, 8.765, 12.346], [1.563, 6.036, 7.162], [9.131, 6.578, 10.756], [1.063, 2.241, 12.94], [9.256, 2.443, 7.716], [2.486, 1.594, 9.156], [8.407, 6.477, 13.474], [8.118, 1.306, 7.605], [8.532, 0.241, 11.111], [2.786, 7.75, 10.953], [5.619, 5.34, 8.702], [4.394, 2.181, 10.919], [4.702, 0.842, 11.796], [7.591, 3.958, 13.63], [3.418, 9.474, 7.685], [3.53, 7.218, 15.96], [8.483, 7.932, 8.63], [1.007, 3.211, 18.349], [4.455, 5.193, 6.134], [5.246, 6.572, 5.772], [1.819, 4.564, 6.499], [8.436, 6.002, 17.188], [4.248, 5.209, 7.792], [4.269, 3.792, 11.023], [1.709, 2.797, 10.003], [10.012, 4.774, 14.629], [1.516, 3.752, 13.31], [0.328, 7.123, 9.095], [3.549, 10.234, 11.763], [8.421, 9.531, 12.218], [2.718, 3.985, 10.57], [0.644, 3.569, 9.003], [4.739, 2.2, 7.848], [10.146, 8.079, 6.72], [4.772, 8.794, 7.109], [7.974, 6.758, 11.932], [6.522, 4.073, 8.183], [7.016, 1.912, 6.571], [3.622, 9.763, 9.288], [6.17, 6.789, 8.23], [6.052, 0.307, 11.103], [5.922, 2.996, 7.092], [5.887, 7.631, 6.857], [7.312, 1.196, 10.634], [8.675, 8.676, 7.204], [8.016, 10.277, 13.617], [8.685, 10.321, 7.253], [1.047, 2.123, 11.315], [0.257, 4.085, 6.395], [2.465, 3.141, 7.02], [7.784, 5.39, 15.84], [2.119, 8.528, 7.538], [7.323, 1.287, 9.019], [10.026, 3.853, 7.849], [3.101, 0.407, 6.952], [5.366, 3.873, 5.832], [2.805, 9.344, 10.617], [0.922, 7.451, 7.601], [6.747, 3.994, 12.219], [5.084, 4.895, 10.138], [9.201, 5.213, 8.249], [0.876, 5.156, 13.714], [7.093, 5.45, 11.555], [3.167, 1.871, 7.7], [7.318, 8.254, 6.366], [9.612, 2.353, 24.039], [8.257, 9.357, 25.5], [3.006, 5.853, 25.51], [8.257, 5.852, 25.501], [9.625, 5.852, 24.033], [6.955, 4.1, 25.139], [9.624, 9.354, 24.031], [9.415, 4.08, 19.89], [0.981, 9.702, 18.262], [9.474, 9.299, 21.664], [1.71, 7.602, 25.14], [6.962, 7.603, 25.131], [5.065, 2.405, 18.315], [8.198, 0.617, 23.549], [5.807, 2.355, 25.568], [8.88, 1.094, 14.756], [8.229, 10.213, 20.33], [2.948, 4.095, 23.558], [3.447, 3.92, 19.471], [1.702, 0.605, 25.147], [1.212, 9.59, 10.587], [1.758, 8.927, 21.22], [4.175, 9.368, 21.922], [4.811, 7.275, 19.827], [3.266, 3.127, 17.635], [0.554, 2.353, 25.569], [5.477, 4.101, 23.755], [3.708, 0.956, 14.842], [3.036, 4.129, 21.362], [4.372, 5.853, 24.037], [0.229, 4.1, 23.756], [5.817, 5.858, 25.559], [1.827, 5.886, 17.807], [6.807, 0.774, 18.435], [2.961, 7.605, 23.555], [5.476, 0.607, 23.755], [4.36, 2.354, 24.046], [1.098, 1.396, 21.092], [2.665, 0.233, 21.533], [4.123, 5.752, 21.946], [5.818, 9.352, 25.561], [6.928, 5.995, 21.049], [5.487, 7.605, 23.743], [10.064, 1.907, 13.467], [6.955, 0.606, 25.138], [6.628, 3.301, 20.765], [4.372, 9.355, 24.039], [0.066, 7.63, 21.289], [2.998, 2.356, 25.528], [3.438, 7.551, 21.324], [8.199, 4.094, 23.551], [8.146, 4.385, 21.423], [0.565, 5.857, 25.564], [5.384, 10.495, 16.132], [3.006, 9.356, 25.511], [4.004, 2.266, 21.742], [0.228, 0.607, 23.756], [2.947, 0.617, 23.56], [0.808, 7.776, 11.462], [4.066, 4.811, 16.786], [1.704, 4.1, 25.146], [8.249, 2.355, 25.518], [9.066, 7.459, 16.823], [0.239, 7.604, 23.746], [3.085, 9.563, 15.065], [8.212, 7.605, 23.546], [5.502, 1.837, 20.267], [0.601, 5.277, 19.387], [6.612, 0.474, 21.059], [0.564, 9.35, 25.562], [0.577, 5.99, 12.417], [9.625, 5.921, 21.921], [3.591, 9.145, 17.839], [2.707, 1.121, 17.041], [1.85, 5.999, 14.74], [2.217, 8.151, 14.903], [9.755, 5.032, 17.498], [5.121, 4.016, 12.433], [9.996, 2.327, 16.252], [10.062, 8.983, 17.235], [1.819, 6.353, 20.792], [9.639, 10.178, 16.0], [0.936, 8.246, 16.079], [10.321, 2.43, 20.546], [9.33, 2.577, 21.924], [3.444, 0.57, 19.689], [9.41, 1.317, 19.658], [2.768, 5.784, 16.376], [7.404, 1.944, 15.855], [6.505, 6.963, 19.752], [0.284, 3.624, 16.823], [4.592, 2.42, 15.99], [2.118, 1.363, 13.777], [2.657, 10.339, 18.229], [7.29, 6.154, 18.314], [6.04, 1.408, 16.918], [10.173, 7.075, 19.456], [1.824, 3.799, 16.073], [1.13, 3.899, 20.872], [1.674, 8.247, 13.361], [7.232, 8.425, 20.023]]}, "structure_after_r2SCAN": {"cell_angstrom": [10.5, 10.5, 31.0], "elements": "O Si O O O O Si O O O Si O O O Si O O Si O Si O Si O O O Si O Si Si O Si Si O O O O Si O O O O O Si O O O O O Si Si Si Si O O O O O O O O Si O O Si Si Si O O Si O Si O Hf O O O Hf Hf Hf O O O Hf Hf O O O Hf Hf O O Hf O O O O Hf O O Hf Hf Hf O O O O O O Hf O Hf O O O O O Hf O Hf Hf O Hf O Hf O O O O O O Hf O Hf O O O O O Hf Hf O O O O O O O V O O O W O O O V O O O V O V V O O V O W O O O O O", "tags": "10101111011001011011101010001011110111000010000100101010010000010110110022222221112212211212111112211222112221112121212121212121221122121211121111111111111111111111111111111", "positions_angstrom": [[8.942, 9.312, 18.547], [9.276, 6.598, 9.148], [4.91, 1.148, 13.368], [2.996, 5.014, 5.431], [7.255, 2.688, 11.302], [7.385, 8.242, 11.818], [8.444, 5.12, 14.348], [9.81, 8.722, 12.312], [1.563, 6.036, 7.162], [9.136, 6.547, 10.747], [1.029, 2.192, 12.94], [9.256, 2.443, 7.716], [2.486, 1.594, 9.156], [8.432, 6.459, 13.453], [8.118, 1.306, 7.605], [8.538, 0.216, 11.095], [2.804, 7.72, 10.93], [5.619, 5.34, 8.702], [4.398, 2.169, 10.917], [4.695, 0.829, 11.796], [7.658, 3.92, 13.574], [3.418, 9.474, 7.685], [3.361, 7.143, 16.181], [8.483, 7.932, 8.63], [0.854, 3.162, 18.336], [4.455, 5.193, 6.134], [5.246, 6.572, 5.772], [1.819, 4.564, 6.499], [8.262, 5.933, 17.148], [4.248, 5.209, 7.792], [4.281, 3.781, 11.024], [1.708, 2.791, 10.004], [10.023, 4.776, 14.668], [1.511, 3.687, 13.354], [0.328, 7.123, 9.095], [3.547, 10.215, 11.76], [8.43, 9.502, 12.195], [2.725, 3.968, 10.578], [0.644, 3.569, 9.003], [4.739, 2.2, 7.848], [10.146, 8.079, 6.72], [4.772, 8.794, 7.109], [7.978, 6.74, 11.921], [6.522, 4.073, 8.183], [7.016, 1.912, 6.571], [3.622, 9.763, 9.288], [6.17, 6.789, 8.23], [6.054, 0.293, 11.122], [5.922, 2.996, 7.092], [5.887, 7.631, 6.857], [7.314, 1.171, 10.63], [8.675, 8.676, 7.204], [8.006, 10.242, 13.592], [8.685, 10.321, 7.253], [1.04, 2.115, 11.312], [0.257, 4.085, 6.395], [2.465, 3.141, 7.02], [7.691, 5.344, 15.757], [2.119, 8.528, 7.538], [7.323, 1.287, 9.019], [10.026, 3.853, 7.849], [3.101, 0.407, 6.952], [5.366, 3.873, 5.832], [2.812, 9.319, 10.613], [0.922, 7.451, 7.601], [6.767, 3.973, 12.196], [5.08, 4.892, 10.134], [9.201, 5.213, 8.249], [0.893, 5.11, 13.73], [7.098, 5.434, 11.542], [3.167, 1.871, 7.7], [7.318, 8.254, 6.366], [9.222, 2.223, 24.103], [7.867, 9.227, 25.563], [2.616, 5.723, 25.573], [7.866, 5.722, 25.564], [9.235, 5.722, 24.096], [6.565, 3.97, 25.202], [9.234, 9.224, 24.094], [9.095, 3.951, 19.937], [0.958, 9.43, 18.195], [9.037, 9.163, 21.576], [1.32, 7.472, 25.203], [6.572, 7.473, 25.194], [5.027, 2.059, 18.343], [7.808, 0.487, 23.613], [5.417, 2.225, 25.631], [8.821, 1.084, 14.726], [7.868, 10.142, 20.15], [2.558, 3.965, 23.622], [3.408, 3.481, 19.654], [1.312, 0.475, 25.21], [1.218, 9.559, 10.602], [1.394, 8.789, 21.279], [3.808, 9.231, 21.969], [4.483, 7.075, 19.837], [3.232, 2.935, 17.665], [0.164, 2.223, 25.632], [5.087, 3.97, 23.818], [3.653, 0.858, 14.822], [2.692, 4.007, 21.449], [3.982, 5.723, 24.1], [-0.161, 3.97, 23.82], [5.427, 5.728, 25.623], [1.524, 5.815, 17.816], [7.003, 0.469, 18.123], [2.571, 7.475, 23.618], [5.086, 0.477, 23.818], [3.97, 2.224, 24.109], [0.744, 1.32, 21.274], [2.285, 0.08, 21.596], [3.785, 5.626, 22.006], [5.428, 9.221, 25.624], [6.748, 6.0, 20.93], [5.097, 7.474, 23.806], [10.017, 1.886, 13.438], [6.565, 0.476, 25.202], [6.233, 3.351, 20.915], [3.982, 9.225, 24.102], [-0.317, 7.538, 21.342], [2.608, 2.226, 25.591], [3.108, 7.408, 21.349], [7.809, 3.964, 23.614], [7.846, 4.316, 21.476], [0.175, 5.726, 25.627], [5.369, 10.397, 15.99], [2.616, 9.226, 25.574], [3.615, 2.159, 21.921], [-0.162, 0.477, 23.819], [2.557, 0.487, 23.624], [0.827, 7.73, 11.444], [3.93, 4.75, 17.11], [1.314, 3.97, 25.209], [7.859, 2.225, 25.582], [8.984, 7.358, 16.792], [-0.151, 7.474, 23.81], [3.09, 9.435, 15.067], [7.822, 7.475, 23.609], [5.037, 1.965, 20.386], [0.264, 5.172, 19.408], [6.249, 0.507, 20.772], [0.174, 9.22, 25.626], [0.59, 5.934, 12.424], [9.296, 5.791, 22.003], [3.677, 9.167, 17.932], [2.565, 1.004, 17.03], [1.888, 5.94, 14.756], [2.172, 8.04, 14.892], [9.523, 4.914, 17.525], [5.143, 4.001, 12.428], [9.971, 2.317, 16.191], [9.956, 8.897, 17.173], [1.52, 6.202, 20.794], [9.468, 10.172, 16.044], [0.786, 8.246, 15.892], [9.992, 2.324, 20.631], [8.942, 2.454, 21.969], [3.045, 0.516, 19.766], [9.185, 1.221, 19.658], [2.643, 5.677, 16.519], [7.294, 1.955, 15.735], [6.194, 6.879, 19.626], [0.221, 3.619, 16.807], [4.484, 2.32, 16.026], [2.049, 1.266, 13.775], [2.553, 10.23, 18.227], [7.044, 6.097, 18.198], [6.043, 1.252, 16.858], [9.794, 6.899, 19.551], [1.819, 3.75, 16.115], [0.84, 3.766, 20.837], [1.687, 8.169, 13.332], [6.813, 8.407, 19.785]]}, "run_times": ["melt and quench of 2 cells with the learned potential PET-MAD, 64 runs (173 atoms): 3,516 to 6,441 s each on 4 vCPUs (AMD EPYC).", "r²SCAN relaxation, 128 runs (173 atoms): 107 to 1,546 s each on 16 vCPUs (AMD EPYC, Intel Xeon).", "HSE06 single point, 4 runs (173 atoms): 647 to 3,188 s each on 16 vCPUs (AMD EPYC, Intel Xeon)."]}